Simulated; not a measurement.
{"subject": "A step of wet etching: the Si–N bond of Si(NH₂)F₂–NH₂, attacked in water by H₃PO₄, with 3 further water molecules", "context": "The cluster is a free molecule that stands for one site of silicon nitride, with no lattice to hold it. The etchant is met in hot phosphoric acid. Clusters and etchants are crossed systematically, so this needn't be a workable etch, and one step's rate isn't a film's etch rate.", "cluster_smiles": "N[Si:1](F)(F)[NH2:2]", "etchant_smiles": "[OH:3]P(O)(O)=O", "numbered_atoms": "1 is the centre, 2 leaves it, and 3 or an atom like it attacks. Protons on N, O, S and halogens are free to move, so the names are of the starting forms.", "total_charge": 0, "method": {"search": "A learned potential (OrbMol-v2), with a correction for the solvent that we fitted to DFT, searched at random for the complexes, intermediates and saddles, with protons passing directly or by way of the other molecules. It kept only paths on which the named etchant breaks the named bond, though a water may bind the centre too, and which leave the cluster's other bonds whole. So an attack by another of the molecules, on another bond or on a capping group may be faster. Most of that search ran on a quicker network that we taught to copy the potential, which then refined the lowest. All structures are closed shells, so no path by way of radicals, or of the solid's own electrons and holes, was searched.", "structures_and_vibrations": "B3LYP-D4 in PySCF, in a C-PCM continuum of water with SMD's radii (but at least 2 Å for metals), then converged the lowest candidates, followed each saddle downhill to both its ends by relaxations in short steps, and gave the vibrations, by differences of its forces. Its basis is def2-SVP on H to F, and def2-TZVP on heavier atoms without the main groups' f functions, with diffuse functions on N, chalcogens and halogens. Every structure, vibration and energy here is from DFT or beyond. ", "energies": "Final energies are single points by PySCF, in the def2-TZVPD basis with density fitting, in SMD's continuum of water at 25 °C, with SMD18's radii for Br and I and at least 2 Å for each metal. Elements past Kr have def2's scalar-relativistic core potentials, and there is no other relativity, no spin–orbit coupling and no counterpoise correction. The second continuum is C-PCM, with 1.2 times the van der Waals radii (1.32 Å for H, and at least 2.4 Å for metals) and no surface tensions. The values in a vacuum are on the same structures. There most ions with two or more negative charges don't bind their last electrons, which only the basis holds in. CCSD(T) is a composite estimate of its basis limit in a vacuum, with ωB97M-V's solvation energy added: Hartree–Fock in quadruple zeta, MP2's correlation extrapolated from triple and quadruple zeta (both by PySCF), and Psi4's DLPNO-CCSD(T) less its local MP2 in triple zeta, with its normal cut-offs, but for a tight one on pairs and looser ones on triples. The bases are jun-cc-pV(n+d)Z for H, B to F and Al to Cl, cc-pwCVnZ for the d block, and aug-cc-pwCVnZ less its highest diffuse shell for the heavier p block, with core potentials from Cu on. The d block's outer cores and the heavier p block's d shells are correlated, and other cores are frozen. On 14 small reactions of ours, the local approximation was 0.014 eV (0.6% of their mean size) from canonical CCSD(T) on average, and at most 0.04 eV (3%), and bound every complex a little too weakly.", "charges_and_bond_orders": "Charges, Wiberg's bond orders (both in intrinsic atomic orbitals) and frontier levels are ωB97M-V's in SMD. Atoms are numbered by their lines in that point's own structure, and angles are in degrees.", "free_energies": "A free energy adds to each method's energy the zero-point and thermal terms of a rigid rotor and harmonic oscillator, with Grimme's free-rotor entropy for soft modes, at 1 mol/L. Each state is the lowest arrangement that was found for it, with no symmetry number or entropy of conformers, so values are for one bond. Changes of conformer and of hydrogen bonds, the moves of protons away from an intermediate's centre or within the reactants' and products' complexes, and a metal's uptake of water are all taken to be fast.", "barriers_and_rates": "The barrier is the largest rise in free energy along the path, from the separate reactants, their complex, or any intermediate that is reached before that rise's top. B3LYP-D4, with estimated thermal terms, judges which minima off the path are so reached. But where such a minimum seemed deep enough to raise the barrier, and its way in lay within about 30 kJ/mol of that top, ωB97M-V at 25 °C settles it for all methods. Every method's barrier is along the path that is lowest by ωB97M-V, which needn't be its own lowest. Rates are Eyring's, with no tunnelling or recrossing. The continuum is that of pure water at 25 °C at every temperature, which is a rough stand-in for a hot or concentrated bath, and its own entropy is counted in the energy. Bringing molecules together costs a gas's entropy here, so a barrier from the separate reactants probably grows too fast with temperature, by roughly 15 kJ/mol in 100 K, and these rates give no reliable activation energy."}, "known_errors": "These calculations missed their check against measurements, in every method. On 31 measured rates of molecules in water, ωB97M-V's barriers are 13 kJ/mol (17%) off on average, which is over a hundredfold in rate. It orders 49 of 53 clearly different pairs of molecules' rates rightly, but its differences are about as far off as the measured ones are large. Against 19 etch rates of Si, Ge and their compounds, each taken as one site's barrier, it's 27 kJ/mol (30%) off, and orders only 16 of 21 clear pairs rightly, so it doesn't predict selectivities. Its 22 activation energies are 30 kJ/mol (51%) too low on average. No molecule tested an oxidation, fluoride's attack on Si, or any bond of Si or Ge but Si–O, and nothing tested HfO₂, ZrO₂, a low-k film or any III–V compound but AlN. For Si–N bonds, ωB97M-V's barriers are 38 kJ/mol (40%) too low on average against six etch rates of silicon nitride, and they wrongly make it faster than silica in dilute HF. In our own tests, three new searches in place of the one, with an earlier and less thorough way of following them up, moved 102 barriers by 4 kJ/mol (6%) on average, 13 of them by over 10, and by at most 26. Converging and vibrating the structures again in a triple-zeta basis on every atom moved 21 smaller cases' barriers by 1.2 kJ/mol (1.4%) on average, and by at most 4. The forces leave out the grid's response. Adding it, on a finer grid, moved 34 structures' free energies by 0.3 kJ/mol on average (0.4% of a typical barrier), and by at most 3.", "separate_reactants": {"about": "The zero of every level is the cluster alone at 1 mol/L, and the etchant together with its waters at 1 mol/L, each in the continuum.", "cluster": {"centre": "Si2", "centre's_charge": 1.96, "centre's_neighbours": [{"atoms": "Si2–N3", "group": "NH₂, which leaves", "length_ang": 1.676, "bond_order": 0.88, "charge": -1.07, "hydrogen_bonds_accepted": 0}, {"atoms": "Si2–N1", "group": "NH₂", "length_ang": 1.676, "bond_order": 0.88, "charge": -1.07, "hydrogen_bonds_accepted": 0, "angle_from_the_leaving_atom": 113}, {"atoms": "Si2–F4", "group": "F", "length_ang": 1.619, "bond_order": 0.61, "charge": -0.59, "hydrogen_bonds_accepted": 0, "angle_from_the_leaving_atom": 105}, {"atoms": "Si2–F5", "group": "F", "length_ang": 1.619, "bond_order": 0.61, "charge": -0.59, "hydrogen_bonds_accepted": 0, "angle_from_the_leaving_atom": 116}], "highest_filled_eV": -10.347, "lowest_empty_eV": 0.839}, "etchant_with_its_waters": {"molecules": "H₃PO₄ + 3 H₂O", "highest_filled_eV": -11.023, "imaginary_modes_counted_as_real_per_cm": ["14i"]}}, "mechanism": "associative: the centre takes a new group, and the bond breaks afterwards", "lowest_path_found": [{"point": "the reactants' complex", "molecules": "SiH₄N₂F₂ + H₃PO₄ + 3 H₂O", "free_energy_at_25_C_kJ_per_mol": {"ωB97M-V": 21.9, "PBE0-D3(BJ)": 10.4, "r²SCAN-D4": 11.1, "LC-ωPBE-D3(BJ)": 20.0, "ωB97M-V in C-PCM": 20.9}, "energy_without_thermal_terms_by_ωB97M-V_kJ_per_mol": -41.9, "centre": "Si2", "centre's_charge": 1.99, "centre's_neighbours": [{"atoms": "Si2–N5", "group": "NH₂, which leaves", "length_ang": 1.688, "bond_order": 0.84, "charge": -1.04, "hydrogen_bonds_accepted": 1}, {"atoms": "Si2–N1", "group": "NH₂", "length_ang": 1.705, "bond_order": 0.8, "charge": -1.02, "hydrogen_bonds_accepted": 1, "angle_from_the_leaving_atom": 112}, {"atoms": "Si2–F3", "group": "F", "length_ang": 1.607, "bond_order": 0.63, "charge": -0.58, "hydrogen_bonds_accepted": 0, "angle_from_the_leaving_atom": 115}, {"atoms": "Si2–F4", "group": "F", "length_ang": 1.607, "bond_order": 0.64, "charge": -0.58, "hydrogen_bonds_accepted": 0, "angle_from_the_leaving_atom": 107}]}, {"point": "saddle 1", "what": "Between the two ends of its descents, Si2–O9 forms and H15 moves from O8 to N1.", "unstable_mode_per_cm": "854i", "that_mode_mostly_changes": ["N1–H15", "O8–H15"], "free_energy_at_25_C_kJ_per_mol": {"ωB97M-V": 28.4, "PBE0-D3(BJ)": 17.5, "r²SCAN-D4": 12.5, "LC-ωPBE-D3(BJ)": 25.9, "ωB97M-V in C-PCM": 26.9}, "energy_without_thermal_terms_by_ωB97M-V_kJ_per_mol": -23.6, "centre": "Si2", "centre's_charge": 2.0, "centre's_neighbours": [{"atoms": "Si2–N5", "group": "NH₂, which leaves", "length_ang": 1.661, "bond_order": 0.91, "charge": -1.06, "hydrogen_bonds_accepted": 0}, {"atoms": "Si2–N1", "group": "NH₂", "length_ang": 1.754, "bond_order": 0.67, "charge": -0.92, "hydrogen_bonds_accepted": 1, "angle_from_the_leaving_atom": 115}, {"atoms": "Si2–F3", "group": "F", "length_ang": 1.601, "bond_order": 0.64, "charge": -0.57, "hydrogen_bonds_accepted": 0, "angle_from_the_leaving_atom": 118}, {"atoms": "Si2–F4", "group": "F", "length_ang": 1.605, "bond_order": 0.64, "charge": -0.58, "hydrogen_bonds_accepted": 0, "angle_from_the_leaving_atom": 107}, {"atoms": "Si2–O9", "group": "OH(P)", "length_ang": 3.029, "bond_order": 0.04, "charge": -0.88, "hydrogen_bonds_accepted": 0, "angle_from_the_leaving_atom": 72}], "other_changing_bonds": [{"atoms": "N1–H15", "length_ang": 1.287, "bond_order": 0.42}, {"atoms": "O8–H15", "length_ang": 1.215, "bond_order": 0.41}]}, {"point": "intermediate 1", "what": "an adduct", "molecules": "SiH₇PN₂O₄F₂ + 3 H₂O", "free_energy_at_25_C_kJ_per_mol": {"ωB97M-V": 25.7, "PBE0-D3(BJ)": 19.7, "r²SCAN-D4": 12.5, "LC-ωPBE-D3(BJ)": 22.2, "ωB97M-V in C-PCM": 29.4}, "energy_without_thermal_terms_by_ωB97M-V_kJ_per_mol": -48.6, "centre": "Si2", "centre's_charge": 1.93, "centre's_neighbours": [{"atoms": "Si2–N5", "group": "NH₂, which leaves", "length_ang": 1.678, "bond_order": 0.91, "charge": -1.04, "hydrogen_bonds_accepted": 0}, {"atoms": "Si2–N1", "group": "NH₃", "length_ang": 1.846, "bond_order": 0.54, "charge": -0.8, "hydrogen_bonds_accepted": 0, "angle_from_the_leaving_atom": 122}, {"atoms": "Si2–F3", "group": "F", "length_ang": 1.624, "bond_order": 0.61, "charge": -0.59, "hydrogen_bonds_accepted": 0, "angle_from_the_leaving_atom": 127}, {"atoms": "Si2–F4", "group": "F", "length_ang": 1.668, "bond_order": 0.54, "charge": -0.63, "hydrogen_bonds_accepted": 0, "angle_from_the_leaving_atom": 95}, {"atoms": "Si2–O9", "group": "OH(P)", "length_ang": 1.921, "bond_order": 0.38, "charge": -0.85, "hydrogen_bonds_accepted": 0, "angle_from_the_leaving_atom": 90}]}, {"point": "saddle 2", "what": "Between the two ends of its descents, H23 moves from O9 to O12.", "unstable_mode_per_cm": "296i", "that_mode_mostly_changes": ["O12–H23", "O9–H23"], "free_energy_at_25_C_kJ_per_mol": {"ωB97M-V": 25.4, "PBE0-D3(BJ)": 18.4, "r²SCAN-D4": 10.1, "LC-ωPBE-D3(BJ)": 20.6, "ωB97M-V in C-PCM": 32.2}, "energy_without_thermal_terms_by_ωB97M-V_kJ_per_mol": -45.0, "note": "By ωB97M-V, with the thermal terms, it lies under a neighbouring minimum, and so is no barrier from that side.", "centre": "Si2", "centre's_charge": 1.92, "centre's_neighbours": [{"atoms": "Si2–N5", "group": "NH₂, which leaves", "length_ang": 1.682, "bond_order": 0.9, "charge": -1.04, "hydrogen_bonds_accepted": 0}, {"atoms": "Si2–N1", "group": "NH₃", "length_ang": 1.847, "bond_order": 0.54, "charge": -0.8, "hydrogen_bonds_accepted": 0, "angle_from_the_leaving_atom": 122}, {"atoms": "Si2–F3", "group": "F", "length_ang": 1.627, "bond_order": 0.61, "charge": -0.59, "hydrogen_bonds_accepted": 0, "angle_from_the_leaving_atom": 127}, {"atoms": "Si2–F4", "group": "F", "length_ang": 1.673, "bond_order": 0.54, "charge": -0.64, "hydrogen_bonds_accepted": 0, "angle_from_the_leaving_atom": 95}, {"atoms": "Si2–O9", "group": "OH(P)", "length_ang": 1.894, "bond_order": 0.4, "charge": -0.87, "hydrogen_bonds_accepted": 0, "angle_from_the_leaving_atom": 91}], "other_changing_bonds": [{"atoms": "O9–H23", "length_ang": 1.137, "bond_order": 0.49}, {"atoms": "O12–H23", "length_ang": 1.299, "bond_order": 0.34}]}, {"point": "intermediate 2", "what": "an adduct", "molecules": "SiH₇PN₂O₄F₂ + 3 H₂O", "free_energy_at_25_C_kJ_per_mol": {"ωB97M-V": -31.0, "PBE0-D3(BJ)": -36.7, "r²SCAN-D4": -40.3, "LC-ωPBE-D3(BJ)": -34.3, "ωB97M-V in C-PCM": -32.7}, "energy_without_thermal_terms_by_ωB97M-V_kJ_per_mol": -111.8, "note": "It's the same molecule as intermediate 3, but for its conformer and any protons away from the centre, with a like group named as the one that leaves. So no saddle need be crossed between them.", "centre": "Si2", "centre's_charge": 1.92, "centre's_neighbours": [{"atoms": "Si2–N5", "group": "NH₂, which leaves", "length_ang": 1.723, "bond_order": 0.79, "charge": -1.02, "hydrogen_bonds_accepted": 1}, {"atoms": "Si2–N1", "group": "NH₃", "length_ang": 1.945, "bond_order": 0.45, "charge": -0.78, "hydrogen_bonds_accepted": 0, "angle_from_the_leaving_atom": 90}, {"atoms": "Si2–F3", "group": "F", "length_ang": 1.68, "bond_order": 0.54, "charge": -0.63, "hydrogen_bonds_accepted": 0, "angle_from_the_leaving_atom": 92}, {"atoms": "Si2–F4", "group": "F", "length_ang": 1.637, "bond_order": 0.6, "charge": -0.6, "hydrogen_bonds_accepted": 0, "angle_from_the_leaving_atom": 125}, {"atoms": "Si2–O6", "group": "O(P)", "length_ang": 1.687, "bond_order": 0.61, "charge": -0.98, "hydrogen_bonds_accepted": 0, "angle_from_the_leaving_atom": 120}]}, {"point": "intermediate 3", "what": "an adduct", "molecules": "SiH₇PN₂O₄F₂ + 3 H₂O", "free_energy_at_25_C_kJ_per_mol": {"ωB97M-V": -34.9, "PBE0-D3(BJ)": -37.6, "r²SCAN-D4": -43.0, "LC-ωPBE-D3(BJ)": -37.8, "ωB97M-V in C-PCM": -36.6}, "energy_without_thermal_terms_by_ωB97M-V_kJ_per_mol": -109.4, "note": "It's the same molecule as intermediate 2, but for its conformer and any protons away from the centre, with a like group named as the one that leaves. So no saddle need be crossed between them.", "centre": "Si2", "centre's_charge": 1.91, "centre's_neighbours": [{"atoms": "Si2–N5", "group": "NH₃, which leaves", "length_ang": 1.961, "bond_order": 0.44, "charge": -0.78, "hydrogen_bonds_accepted": 0}, {"atoms": "Si2–N1", "group": "NH₂", "length_ang": 1.691, "bond_order": 0.87, "charge": -1.05, "hydrogen_bonds_accepted": 0, "angle_from_the_leaving_atom": 90}, {"atoms": "Si2–F3", "group": "F", "length_ang": 1.703, "bond_order": 0.5, "charge": -0.61, "hydrogen_bonds_accepted": 1, "angle_from_the_leaving_atom": 176}, {"atoms": "Si2–F4", "group": "F", "length_ang": 1.638, "bond_order": 0.59, "charge": -0.6, "hydrogen_bonds_accepted": 0, "angle_from_the_leaving_atom": 86}, {"atoms": "Si2–O6", "group": "O(P)", "length_ang": 1.687, "bond_order": 0.61, "charge": -0.98, "hydrogen_bonds_accepted": 0, "angle_from_the_leaving_atom": 89}]}, {"point": "saddle 3", "what": "Between the two ends of its descents, H23 moves from O12 to N1.", "unstable_mode_per_cm": "888i", "that_mode_mostly_changes": ["N1–H23", "O12–H23"], "free_energy_at_25_C_kJ_per_mol": {"ωB97M-V": -12.9, "PBE0-D3(BJ)": -27.8, "r²SCAN-D4": -33.6, "LC-ωPBE-D3(BJ)": -22.7, "ωB97M-V in C-PCM": -10.0}, "energy_without_thermal_terms_by_ωB97M-V_kJ_per_mol": -89.5, "centre": "Si2", "centre's_charge": 1.96, "centre's_neighbours": [{"atoms": "Si2–N5", "group": "NH₃, which leaves", "length_ang": 1.951, "bond_order": 0.45, "charge": -0.78, "hydrogen_bonds_accepted": 0}, {"atoms": "Si2–N1", "group": "NH₂", "length_ang": 1.78, "bond_order": 0.66, "charge": -0.92, "hydrogen_bonds_accepted": 1, "angle_from_the_leaving_atom": 90}, {"atoms": "Si2–F3", "group": "F", "length_ang": 1.673, "bond_order": 0.54, "charge": -0.63, "hydrogen_bonds_accepted": 0, "angle_from_the_leaving_atom": 177}, {"atoms": "Si2–F4", "group": "F", "length_ang": 1.632, "bond_order": 0.61, "charge": -0.59, "hydrogen_bonds_accepted": 0, "angle_from_the_leaving_atom": 86}, {"atoms": "Si2–O8", "group": "O(P)", "length_ang": 1.654, "bond_order": 0.68, "charge": -0.99, "hydrogen_bonds_accepted": 0, "angle_from_the_leaving_atom": 90}], "other_changing_bonds": [{"atoms": "N1–H23", "length_ang": 1.316, "bond_order": 0.41}, {"atoms": "O12–H23", "length_ang": 1.202, "bond_order": 0.44}]}, {"point": "intermediate 4", "what": "an adduct", "molecules": "SiH₇PN₂O₄F₂ + 3 H₂O", "free_energy_at_25_C_kJ_per_mol": {"ωB97M-V": -53.5, "PBE0-D3(BJ)": -58.3, "r²SCAN-D4": -64.2, "LC-ωPBE-D3(BJ)": -57.9, "ωB97M-V in C-PCM": -49.6}, "energy_without_thermal_terms_by_ωB97M-V_kJ_per_mol": -138.9, "centre": "Si2", "centre's_charge": 1.97, "centre's_neighbours": [{"atoms": "Si2–N5", "group": "NH₃, which leaves", "length_ang": 1.901, "bond_order": 0.5, "charge": -0.77, "hydrogen_bonds_accepted": 0}, {"atoms": "Si2–N1", "group": "NH₃", "length_ang": 1.897, "bond_order": 0.51, "charge": -0.78, "hydrogen_bonds_accepted": 0, "angle_from_the_leaving_atom": 176}, {"atoms": "Si2–F3", "group": "F", "length_ang": 1.623, "bond_order": 0.61, "charge": -0.59, "hydrogen_bonds_accepted": 0, "angle_from_the_leaving_atom": 90}, {"atoms": "Si2–F4", "group": "F", "length_ang": 1.625, "bond_order": 0.6, "charge": -0.59, "hydrogen_bonds_accepted": 0, "angle_from_the_leaving_atom": 89}, {"atoms": "Si2–O8", "group": "O(P)", "length_ang": 1.633, "bond_order": 0.7, "charge": -1.0, "hydrogen_bonds_accepted": 0, "angle_from_the_leaving_atom": 90}]}, {"point": "saddle 4", "what": "Between the two ends of its descents, Si2–O13 forms.", "unstable_mode_per_cm": "92i", "that_mode_mostly_changes": ["Si2–O13"], "free_energy_at_25_C_kJ_per_mol": {"ωB97M-V": -35.9, "PBE0-D3(BJ)": -36.5, "r²SCAN-D4": -45.5, "LC-ωPBE-D3(BJ)": -38.7, "ωB97M-V in C-PCM": -29.6}, "energy_without_thermal_terms_by_ωB97M-V_kJ_per_mol": -122.7, "centre": "Si2", "centre's_charge": 1.96, "centre's_neighbours": [{"atoms": "Si2–N5", "group": "NH₃, which leaves", "length_ang": 1.891, "bond_order": 0.52, "charge": -0.77, "hydrogen_bonds_accepted": 0}, {"atoms": "Si2–N1", "group": "NH₃", "length_ang": 1.901, "bond_order": 0.5, "charge": -0.76, "hydrogen_bonds_accepted": 0, "angle_from_the_leaving_atom": 172}, {"atoms": "Si2–F3", "group": "F", "length_ang": 1.637, "bond_order": 0.59, "charge": -0.6, "hydrogen_bonds_accepted": 0, "angle_from_the_leaving_atom": 88}, {"atoms": "Si2–F4", "group": "F", "length_ang": 1.622, "bond_order": 0.6, "charge": -0.6, "hydrogen_bonds_accepted": 0, "angle_from_the_leaving_atom": 94}, {"atoms": "Si2–O9", "group": "O(P)", "length_ang": 1.65, "bond_order": 0.68, "charge": -1.0, "hydrogen_bonds_accepted": 0, "angle_from_the_leaving_atom": 92}, {"atoms": "Si2–O13", "group": "OH₂", "length_ang": 2.866, "bond_order": 0.07, "charge": -0.76, "hydrogen_bonds_accepted": 1, "angle_from_the_leaving_atom": 91}]}, {"point": "intermediate 5", "what": "an adduct", "molecules": "SiH₉PN₂O₅F₂ + 2 H₂O", "free_energy_at_25_C_kJ_per_mol": {"ωB97M-V": -76.9, "PBE0-D3(BJ)": -78.5, "r²SCAN-D4": -87.9, "LC-ωPBE-D3(BJ)": -85.0, "ωB97M-V in C-PCM": -68.1}, "energy_without_thermal_terms_by_ωB97M-V_kJ_per_mol": -166.4, "centre": "Si2", "centre's_charge": 1.9, "centre's_neighbours": [{"atoms": "Si2–N5", "group": "NH₃, which leaves", "length_ang": 1.916, "bond_order": 0.48, "charge": -0.76, "hydrogen_bonds_accepted": 0}, {"atoms": "Si2–N1", "group": "NH₃", "length_ang": 1.902, "bond_order": 0.5, "charge": -0.77, "hydrogen_bonds_accepted": 0, "angle_from_the_leaving_atom": 177}, {"atoms": "Si2–F3", "group": "F", "length_ang": 1.695, "bond_order": 0.51, "charge": -0.61, "hydrogen_bonds_accepted": 1, "angle_from_the_leaving_atom": 89}, {"atoms": "Si2–F4", "group": "F", "length_ang": 1.682, "bond_order": 0.52, "charge": -0.64, "hydrogen_bonds_accepted": 0, "angle_from_the_leaving_atom": 89}, {"atoms": "Si2–O10", "group": "O(P)", "length_ang": 1.712, "bond_order": 0.58, "charge": -1.01, "hydrogen_bonds_accepted": 0, "angle_from_the_leaving_atom": 88}, {"atoms": "Si2–O11", "group": "OH₂", "length_ang": 1.849, "bond_order": 0.43, "charge": -0.71, "hydrogen_bonds_accepted": 0, "angle_from_the_leaving_atom": 90}]}, {"point": "saddle 5", "what": "Between the two ends of its descents, H18 moves from O12 to O8 and H23 moves from O11 to O12.", "unstable_mode_per_cm": "491i", "that_mode_mostly_changes": ["O11–H23", "O12–H23"], "free_energy_at_25_C_kJ_per_mol": {"ωB97M-V": -77.6, "PBE0-D3(BJ)": -82.7, "r²SCAN-D4": -94.0, "LC-ωPBE-D3(BJ)": -88.1, "ωB97M-V in C-PCM": -70.7}, "energy_without_thermal_terms_by_ωB97M-V_kJ_per_mol": -159.5, "note": "By ωB97M-V, with the thermal terms, it lies under a neighbouring minimum, and so is no barrier from that side.", "centre": "Si2", "centre's_charge": 1.89, "centre's_neighbours": [{"atoms": "Si2–N5", "group": "NH₃, which leaves", "length_ang": 1.911, "bond_order": 0.49, "charge": -0.77, "hydrogen_bonds_accepted": 0}, {"atoms": "Si2–N1", "group": "NH₃", "length_ang": 1.926, "bond_order": 0.47, "charge": -0.76, "hydrogen_bonds_accepted": 0, "angle_from_the_leaving_atom": 176}, {"atoms": "Si2–F3", "group": "F", "length_ang": 1.713, "bond_order": 0.49, "charge": -0.61, "hydrogen_bonds_accepted": 1, "angle_from_the_leaving_atom": 88}, {"atoms": "Si2–F4", "group": "F", "length_ang": 1.691, "bond_order": 0.51, "charge": -0.64, "hydrogen_bonds_accepted": 0, "angle_from_the_leaving_atom": 89}, {"atoms": "Si2–O10", "group": "O(P)", "length_ang": 1.727, "bond_order": 0.56, "charge": -1.01, "hydrogen_bonds_accepted": 0, "angle_from_the_leaving_atom": 94}, {"atoms": "Si2–O11", "group": "OH", "length_ang": 1.781, "bond_order": 0.51, "charge": -0.8, "hydrogen_bonds_accepted": 1, "angle_from_the_leaving_atom": 92}], "other_changing_bonds": [{"atoms": "O8–H18", "length_ang": 1.507, "bond_order": 0.2}, {"atoms": "O11–H23", "length_ang": 1.252, "bond_order": 0.37}, {"atoms": "O12–H18", "length_ang": 1.04, "bond_order": 0.63}, {"atoms": "O12–H23", "length_ang": 1.167, "bond_order": 0.46}]}, {"point": "intermediate 6", "what": "an adduct", "molecules": "SiH₉PN₂O₅F₂ + 2 H₂O", "free_energy_at_25_C_kJ_per_mol": {"ωB97M-V": -93.2, "PBE0-D3(BJ)": -93.0, "r²SCAN-D4": -102.1, "LC-ωPBE-D3(BJ)": -99.2, "ωB97M-V in C-PCM": -96.5}, "energy_without_thermal_terms_by_ωB97M-V_kJ_per_mol": -181.9, "centre": "Si2", "centre's_charge": 1.89, "centre's_neighbours": [{"atoms": "Si2–N5", "group": "NH₃, which leaves", "length_ang": 1.92, "bond_order": 0.48, "charge": -0.77, "hydrogen_bonds_accepted": 0}, {"atoms": "Si2–N1", "group": "NH₃", "length_ang": 1.931, "bond_order": 0.46, "charge": -0.76, "hydrogen_bonds_accepted": 0, "angle_from_the_leaving_atom": 175}, {"atoms": "Si2–F3", "group": "F", "length_ang": 1.725, "bond_order": 0.48, "charge": -0.62, "hydrogen_bonds_accepted": 1, "angle_from_the_leaving_atom": 88}, {"atoms": "Si2–F4", "group": "F", "length_ang": 1.696, "bond_order": 0.51, "charge": -0.65, "hydrogen_bonds_accepted": 0, "angle_from_the_leaving_atom": 89}, {"atoms": "Si2–O10", "group": "O(P)", "length_ang": 1.76, "bond_order": 0.52, "charge": -0.99, "hydrogen_bonds_accepted": 0, "angle_from_the_leaving_atom": 94}, {"atoms": "Si2–O11", "group": "OH", "length_ang": 1.731, "bond_order": 0.59, "charge": -0.9, "hydrogen_bonds_accepted": 1, "angle_from_the_leaving_atom": 92}]}, {"point": "saddle 6", "what": "Between the two ends of its descents, Si2–N5 breaks.", "unstable_mode_per_cm": "118i", "that_mode_mostly_changes": ["Si2–N5"], "free_energy_at_25_C_kJ_per_mol": {"ωB97M-V": -38.6, "PBE0-D3(BJ)": -35.2, "r²SCAN-D4": -45.6, "LC-ωPBE-D3(BJ)": -37.9, "ωB97M-V in C-PCM": -36.8}, "energy_without_thermal_terms_by_ωB97M-V_kJ_per_mol": -113.7, "centre": "Si2", "centre's_charge": 1.95, "centre's_neighbours": [{"atoms": "Si2–N5", "group": "NH₃, which leaves", "length_ang": 3.046, "bond_order": 0.06, "charge": -0.86, "hydrogen_bonds_accepted": 0}, {"atoms": "Si2–N1", "group": "NH₃", "length_ang": 1.907, "bond_order": 0.47, "charge": -0.77, "hydrogen_bonds_accepted": 0, "angle_from_the_leaving_atom": 73}, {"atoms": "Si2–F3", "group": "F", "length_ang": 1.641, "bond_order": 0.59, "charge": -0.6, "hydrogen_bonds_accepted": 0, "angle_from_the_leaving_atom": 71}, {"atoms": "Si2–F4", "group": "F", "length_ang": 1.691, "bond_order": 0.54, "charge": -0.6, "hydrogen_bonds_accepted": 1, "angle_from_the_leaving_atom": 94}, {"atoms": "Si2–O9", "group": "O(P)", "length_ang": 1.675, "bond_order": 0.62, "charge": -0.98, "hydrogen_bonds_accepted": 0, "angle_from_the_leaving_atom": 167}, {"atoms": "Si2–O13", "group": "OH", "length_ang": 1.676, "bond_order": 0.69, "charge": -0.88, "hydrogen_bonds_accepted": 1, "angle_from_the_leaving_atom": 75}]}, {"point": "the products' complex", "molecules": "SiH₅PNO₅F₂⁻ + NH₄⁺ + 2 H₂O", "free_energy_at_25_C_kJ_per_mol": {"ωB97M-V": -101.3, "PBE0-D3(BJ)": -103.9, "r²SCAN-D4": -112.5, "LC-ωPBE-D3(BJ)": -104.7, "ωB97M-V in C-PCM": -98.4}, "energy_without_thermal_terms_by_ωB97M-V_kJ_per_mol": -185.0, "centre": "Si2", "centre's_charge": 1.97, "centre's_neighbours": [{"atoms": "Si2–N5", "group": "NH₄, which leaves", "length_ang": 4.462, "bond_order": 0, "charge": -0.62, "hydrogen_bonds_accepted": 0}, {"atoms": "Si2–N1", "group": "NH₃", "length_ang": 1.933, "bond_order": 0.46, "charge": -0.78, "hydrogen_bonds_accepted": 0}, {"atoms": "Si2–F3", "group": "F", "length_ang": 1.635, "bond_order": 0.59, "charge": -0.6, "hydrogen_bonds_accepted": 0}, {"atoms": "Si2–F4", "group": "F", "length_ang": 1.708, "bond_order": 0.51, "charge": -0.6, "hydrogen_bonds_accepted": 1}, {"atoms": "Si2–O10", "group": "O(P)", "length_ang": 1.658, "bond_order": 0.66, "charge": -1.0, "hydrogen_bonds_accepted": 0}, {"atoms": "Si2–O11", "group": "OH", "length_ang": 1.653, "bond_order": 0.75, "charge": -0.91, "hydrogen_bonds_accepted": 0}]}], "barrier": {"at_25_C_kJ_per_mol": {"ωB97M-V": 54.6, "PBE0-D3(BJ)": 57.8, "r²SCAN-D4": 56.5, "LC-ωPBE-D3(BJ)": 61.3, "ωB97M-V in C-PCM": 59.6}, "range_over_the_methods_kJ_per_mol": 6.7, "that_range_as_percent_of_ωB97M-V's_barrier": 12, "by_ωB97M-V_it_runs": "from intermediate 6 to saddle 6", "its_parts_by_ωB97M-V_kJ_per_mol": {"energy_in_a_vacuum": 90.9, "the_continuum": -22.7, "zero_point_energy": -9.4, "thermal_enthalpy": 3.0, "minus_T_times_entropy": -7.2}, "the_same_rise_by_the_structures'_B3LYP-D4_kJ_per_mol": 54.1}, "rates": [{"celsius": 25, "barrier_by_ωB97M-V_kJ_per_mol": 54.6, "log10_of_the_rate_per_second_with_1_mol_per_L_of_etchant": {"ωB97M-V": 3.2, "PBE0-D3(BJ)": 2.7, "r²SCAN-D4": 2.9, "LC-ωPBE-D3(BJ)": 2.1, "ωB97M-V in C-PCM": 2.3}}, {"celsius": 80, "barrier_by_ωB97M-V_kJ_per_mol": 53.7, "log10_of_the_rate_per_second_with_1_mol_per_L_of_etchant": {"ωB97M-V": 4.9, "PBE0-D3(BJ)": 4.5, "r²SCAN-D4": 4.6, "LC-ωPBE-D3(BJ)": 3.9, "ωB97M-V in C-PCM": 4.2}}, {"celsius": 160, "barrier_by_ωB97M-V_kJ_per_mol": 54.2, "log10_of_the_rate_per_second_with_1_mol_per_L_of_etchant": {"ωB97M-V": 6.4, "PBE0-D3(BJ)": 6.3, "r²SCAN-D4": 6.4, "LC-ωPBE-D3(BJ)": 5.8, "ωB97M-V in C-PCM": 5.6}}], "another_path": {"mechanism": "associative: the centre takes a new group, and the bond breaks afterwards", "points": ["the reactants' complex", {"point": "saddle 7", "what": "Between the two ends of its descents, Si2–O9 forms, H15 moves from O8 to N1, H20 moves from O12 to O13, H23 moves from O9 to O12 and H26 moves from O13 to O10.", "unstable_mode_per_cm": "797i", "that_mode_mostly_changes": ["O8–H15", "N1–H15"], "free_energy_at_25_C_kJ_per_mol": {"ωB97M-V": 32.3, "PBE0-D3(BJ)": 19.3, "r²SCAN-D4": 15.4, "LC-ωPBE-D3(BJ)": 28.4, "ωB97M-V in C-PCM": 34.2}, "energy_without_thermal_terms_by_ωB97M-V_kJ_per_mol": -24.5, "centre": "Si2", "centre's_charge": 2.01, "centre's_neighbours": [{"atoms": "Si2–N5", "group": "NH₂, which leaves", "length_ang": 1.678, "bond_order": 0.87, "charge": -1.04, "hydrogen_bonds_accepted": 1}, {"atoms": "Si2–N1", "group": "NH₃", "length_ang": 1.755, "bond_order": 0.67, "charge": -0.91, "hydrogen_bonds_accepted": 0, "angle_from_the_leaving_atom": 114}, {"atoms": "Si2–F3", "group": "F", "length_ang": 1.595, "bond_order": 0.65, "charge": -0.57, "hydrogen_bonds_accepted": 0, "angle_from_the_leaving_atom": 118}, {"atoms": "Si2–F4", "group": "F", "length_ang": 1.601, "bond_order": 0.65, "charge": -0.57, "hydrogen_bonds_accepted": 0, "angle_from_the_leaving_atom": 107}, {"atoms": "Si2–O9", "group": "OH(P)", "length_ang": 3.051, "bond_order": 0.04, "charge": -0.89, "hydrogen_bonds_accepted": 0, "angle_from_the_leaving_atom": 70}], "other_changing_bonds": [{"atoms": "N1–H15", "length_ang": 1.256, "bond_order": 0.45}, {"atoms": "O8–H15", "length_ang": 1.246, "bond_order": 0.39}]}, "intermediate 2", "intermediate 3", "saddle 3", "intermediate 4", "saddle 4", "intermediate 5", "saddle 5", "intermediate 6", "saddle 6", "the products' complex"], "barrier_at_25_C_kJ_per_mol": {"ωB97M-V": 54.6, "PBE0-D3(BJ)": 57.8, "r²SCAN-D4": 56.5, "LC-ωPBE-D3(BJ)": 61.3, "ωB97M-V in C-PCM": 59.6}}, "net_reaction": {"about": "That bond's reaction with the neutral reagent, between separate molecules in the continuum with no explicit water, each at 1 mol/L but for water, which is pure. Against eight measured equilibria, ωB97M-V's net reactions are 28 kJ/mol (109%) too favourable for the four in which HF replaces a borate's OH, and 6 (47%) off on average for the rest.", "smiles": "N[Si](N)(F)F + O=P(O)(O)O >> N + N[Si](F)(F)OP(=O)(O)O", "free_energy_at_25_C_kJ_per_mol": {"ωB97M-V": -24.5, "PBE0-D3(BJ)": -23.0, "r²SCAN-D4": -26.8, "LC-ωPBE-D3(BJ)": -22.9, "CCSD(T)": -27.3, "ωB97M-V in C-PCM": -29.1}, "energy_without_thermal_terms_by_ωB97M-V_kJ_per_mol": -29.8}, "other_saddles_or_held_points": {"about": "These are the structures' own B3LYP-D4 energies, with no thermal terms, above the reactants' complex. None is on the paths above.", "list": [{"between": ["intermediate 4", "intermediate 2"], "is_a_saddle": true, "energy_kJ_per_mol": -47.0, "changing_bonds_ang": ["N–H 1.33", "O–H 1.20"]}, {"between": ["intermediate 3", "an adduct"], "is_a_saddle": true, "energy_kJ_per_mol": 5.3, "changing_bonds_ang": ["O–H 1.18", "O–H 1.59", "O–H 1.25"]}]}, "starts_in_the_search": 7986, "series": ["Si–NH₂, with NH₂ or F on the centre, in which what changes is the number of F groups on the centre", "Si(NH₂)F₂–NH₂ with each etchant"], "structures_ang": {"the separate cluster": ["N -0.305 1.203 0.773", "Si 0.489 -0.055 0.002", "N -0.561 -1.105 -0.774", "F 1.579 0.360 -1.120", "F 1.455 -0.704 1.128", "H -1.067 1.712 0.331", "H 0.102 1.713 1.554", "H -1.418 -1.436 -0.336", "H -0.275 -1.687 -1.558"], "the reactants' complex": ["N 1.142 1.940 0.799", "Si 1.482 0.769 1.992", "F 2.655 -0.137 1.370", "F 2.129 1.374 3.332", "N 0.091 -0.066 2.457", "O -2.548 0.505 -0.505", "P -1.293 -0.055 -1.251", "O -0.224 1.093 -1.409", "O -0.680 -1.112 -0.257", "O -1.662 -0.586 -2.588", "O -2.245 1.493 1.860", "O 1.363 -2.343 -1.209", "O 0.308 -2.164 -3.708", "H 0.493 2.680 1.077", "H 0.271 1.368 -0.570", "H -0.317 -0.695 1.760", "H 0.060 -0.482 3.388", "H -2.410 0.917 0.422", "H 1.951 2.370 0.343", "H 1.101 -2.343 -2.168", "H -1.435 1.046 2.210", "H -2.026 2.438 1.837", "H 0.162 -1.592 -0.597", "H 2.168 -1.805 -1.158", "H -0.079 -2.992 -4.030", "H -0.458 -1.623 -3.395"], "saddle 1": ["N 0.414 3.003 1.453", "Si 1.338 1.808 2.344", "F 2.655 1.593 1.460", "F 1.883 2.502 3.685", "N 0.474 0.468 2.810", "O -1.971 -0.120 -0.241", "P -0.785 0.711 -0.889", "O -0.997 2.157 -0.432", "O 0.546 0.274 -0.145", "O -0.709 0.489 -2.367", "O -2.245 -2.563 -1.180", "O 1.528 -2.036 -0.868", "O -0.223 -2.096 -2.970", "H -0.269 3.486 2.050", "H -0.302 2.548 0.484", "H 0.484 0.121 3.766", "H 0.061 -0.174 2.139", "H -2.078 -1.064 -0.584", "H 1.002 3.734 1.033", "H 1.307 -2.745 -0.245", "H -1.973 -3.234 -0.534", "H -1.550 -2.581 -1.881", "H 0.930 -0.630 -0.394", "H 0.983 -2.216 -1.673", "H -0.113 -2.315 -3.907", "H -0.390 -1.119 -2.914"], "intermediate 1": ["N 0.855 2.781 1.106", "Si 0.938 1.084 1.828", "F 2.340 0.366 1.430", "F 1.567 1.697 3.246", "N -0.389 0.351 2.545", "O -2.107 -0.185 -0.025", "P -1.075 0.806 -0.703", "O -1.437 2.202 -0.316", "O 0.348 0.487 0.101", "O -0.832 0.464 -2.137", "O -1.903 -2.706 -0.703", "O 1.675 -1.372 -0.855", "O -0.151 -2.052 -2.696", "H 0.871 3.516 1.822", "H -0.023 2.876 0.544", "H -1.109 -0.157 2.040", "H -0.558 0.421 3.545", "H -2.017 -1.162 -0.279", "H 1.638 2.969 0.466", "H 1.145 -1.734 -1.614", "H -1.442 -3.221 -0.022", "H -1.278 -2.664 -1.465", "H 0.944 -0.311 -0.330", "H 2.509 -1.054 -1.236", "H -0.058 -2.295 -3.629", "H -0.452 -1.104 -2.664"], "saddle 2": ["N 0.066 2.388 2.094", "Si 1.373 1.206 1.541", "F 1.392 -0.111 2.496", "F 2.500 1.993 2.495", "N 2.230 1.419 0.109", "O -2.278 0.014 -0.448", "P -0.961 0.869 -0.637", "O -1.251 2.298 -0.307", "O -0.007 0.312 0.601", "O -0.270 0.537 -1.925", "O -2.461 -2.252 -1.760", "O 0.358 -2.090 0.450", "O 0.242 -2.078 -2.199", "H -0.523 1.995 2.841", "H -0.572 2.602 1.291", "H 1.930 1.073 -0.797", "H 3.122 1.905 0.087", "H -2.329 -0.867 -0.943", "H 0.455 3.266 2.455", "H -0.401 -2.588 0.794", "H -2.687 -2.992 -1.174", "H -1.528 -2.410 -2.030", "H 0.142 -0.815 0.571", "H 0.375 -2.248 -0.537", "H 0.923 -2.338 -2.837", "H 0.159 -1.086 -2.232"], "intermediate 2": ["N 0.046 0.072 2.093", "Si -0.595 -1.467 1.092", "F -1.085 -2.832 0.242", "F -0.190 -2.375 2.394", "N -2.116 -0.690 0.859", "O 0.692 -1.161 0.047", "P 1.212 -1.573 -1.378", "O 0.091 -1.130 -2.395", "O 1.552 -3.000 -1.561", "O 2.474 -0.670 -1.594", "O -1.512 0.738 -1.494", "O 0.019 2.310 0.152", "O 2.514 1.739 -0.707", "H -0.491 0.247 2.949", "H 1.020 -0.057 2.384", "H -2.419 0.064 1.474", "H -2.909 -1.274 0.600", "H 0.020 0.939 1.527", "H -0.502 -0.360 -2.120", "H 2.450 0.290 -1.235", "H -2.263 0.997 -2.051", "H -1.891 0.256 -0.707", "H -0.255 3.234 0.251", "H -0.587 1.913 -0.517", "H 1.618 2.001 -0.367", "H 3.106 1.788 0.060"], "intermediate 3": ["N -3.051 0.253 -0.280", "Si -1.763 -0.228 0.704", "F -1.276 1.379 0.987", "F -1.847 -0.493 2.318", "N -2.283 -2.107 0.493", "O -0.228 -0.627 0.130", "P 0.397 -1.157 -1.210", "O 0.458 0.061 -2.199", "O 1.857 -1.559 -0.812", "O -0.355 -2.276 -1.823", "O 1.355 2.045 1.163", "O 2.934 -0.193 1.079", "O 1.854 2.118 -1.517", "H -3.229 1.229 -0.494", "H -3.719 -0.376 -0.715", "H -1.732 -2.713 1.109", "H -3.267 -2.285 0.715", "H 0.396 1.839 1.190", "H 1.027 0.863 -1.920", "H -2.109 -2.441 -0.463", "H 2.407 0.638 1.180", "H 1.492 2.787 1.771", "H 2.305 -1.000 -0.077", "H 3.833 0.096 0.861", "H 1.743 2.192 -0.536", "H 2.800 1.954 -1.655"], "saddle 3": ["N -0.924 -1.131 -1.606", "Si 0.193 -1.860 -0.427", "F 1.397 -1.930 -1.587", "F 0.279 -3.474 -0.200", "N -1.232 -1.883 0.905", "O 1.670 -0.418 2.945", "P 1.061 0.290 1.637", "O 1.099 -0.871 0.542", "O -0.362 0.621 1.980", "O 1.967 1.386 1.166", "O 1.934 1.809 -1.488", "O -0.644 1.363 -1.802", "O -1.782 2.249 0.400", "H -0.732 -1.438 -2.564", "H -1.926 -1.260 -1.441", "H -1.433 -0.934 1.255", "H -0.946 -2.426 1.728", "H 2.625 -0.593 2.890", "H 2.010 1.694 -0.503", "H -1.257 1.700 1.043", "H 2.208 2.722 -1.666", "H 0.339 1.575 -1.724", "H -0.766 0.172 -1.690", "H -1.086 1.772 -0.994", "H -2.108 -2.304 0.578", "H -1.583 3.171 0.623"], "intermediate 4": ["N 1.587 1.533 -0.631", "Si 1.142 -0.310 -0.678", "F 2.725 -0.670 -0.650", "F 0.426 -0.071 -2.118", "N 0.733 -2.159 -0.835", "O -1.351 1.611 0.535", "P -0.808 0.532 1.577", "O 0.329 -0.249 0.737", "O -1.864 -0.483 1.901", "O -0.139 1.267 2.695", "O -2.728 0.452 -1.404", "O 2.370 2.127 2.079", "O -2.143 -2.016 -0.329", "H 2.023 1.791 0.280", "H 0.755 2.126 -0.726", "H 1.048 -2.577 -1.718", "H -0.294 -2.299 -0.765", "H 2.234 1.809 -1.378", "H 1.153 -2.712 -0.080", "H -2.113 -1.580 0.563", "H -2.587 -0.495 -1.161", "H -1.903 1.217 -0.212", "H 3.003 1.494 2.451", "H 1.481 1.814 2.388", "H -2.275 0.567 -2.254", "H -2.803 -2.722 -0.266"], "saddle 4": ["N 0.709 -2.316 -0.516", "Si 0.509 -0.562 -1.220", "F 2.131 -0.555 -1.446", "F -0.136 -1.091 -2.611", "N 0.499 1.248 -1.766", "O -1.785 -0.285 2.104", "P -1.407 0.694 0.907", "O -2.687 1.202 0.318", "O -0.711 -0.310 -0.138", "O -0.368 1.699 1.327", "O 0.407 -1.537 2.944", "O -2.255 1.967 -2.260", "O 1.777 0.116 1.259", "H -0.193 -2.789 -0.396", "H 1.145 -2.284 0.413", "H 1.107 1.414 -2.575", "H 0.826 1.877 -1.022", "H -0.991 -0.764 2.494", "H 1.298 -2.921 -1.099", "H -2.509 1.746 -1.327", "H 1.062 -0.996 2.440", "H 0.625 -1.403 3.879", "H -0.459 1.571 -2.024", "H -2.412 2.919 -2.347", "H 1.147 0.872 1.384", "H 2.670 0.488 1.277"], "intermediate 5": ["N 2.118 -0.088 0.011", "Si 0.550 0.872 0.501", "F 0.681 1.780 -0.924", "F 1.511 1.953 1.360", "N -0.980 1.918 0.988", "O 0.763 -1.751 -1.780", "P -0.586 -1.533 -1.143", "O -1.661 -1.090 -2.244", "O -1.189 -2.695 -0.394", "O -0.515 -0.288 -0.170", "O 0.408 -0.071 2.085", "O -0.553 -2.401 2.169", "O -0.853 1.284 -3.192", "H 1.889 -0.773 -0.738", "H 2.533 -0.611 0.788", "H -1.394 1.616 1.876", "H -1.720 1.852 0.282", "H -1.400 -0.236 -2.692", "H 2.845 0.539 -0.346", "H -0.850 -2.581 1.228", "H 1.032 0.099 2.808", "H -1.356 -2.428 2.712", "H 0.010 -1.036 2.140", "H -0.749 2.911 1.092", "H -0.272 1.225 -3.966", "H -0.264 1.530 -2.450"], "saddle 5": ["N 2.293 0.100 -0.725", "Si 0.782 0.828 0.224", "F 0.412 1.728 -1.185", "F 1.775 2.076 0.788", "N -0.705 1.665 1.084", "O -2.604 -0.143 0.063", "P -1.576 -1.157 -0.365", "O -1.549 -2.459 0.411", "O -1.777 -1.551 -1.903", "O -0.138 -0.526 -0.325", "O 1.180 -0.115 1.682", "O 0.276 -2.302 2.173", "O -1.055 0.642 -3.268", "H 2.731 -0.672 -0.214", "H 3.022 0.801 -0.888", "H -0.789 2.650 0.820", "H -0.635 1.633 2.105", "H -0.495 -2.428 1.487", "H 2.020 -0.269 -1.641", "H -1.592 -0.768 -2.498", "H 1.742 0.297 2.355", "H -0.125 -2.310 3.059", "H 0.723 -1.243 1.974", "H -1.589 1.187 0.818", "H -1.783 1.249 -3.470", "H -0.542 1.087 -2.561"], "intermediate 6": ["N 2.348 0.078 -0.656", "Si 0.826 0.880 0.222", "F 0.498 1.692 -1.263", "F 1.796 2.185 0.703", "N -0.701 1.779 0.962", "O -2.519 -0.365 0.430", "P -1.504 -1.161 -0.321", "O -1.308 -2.620 0.236", "O -1.909 -1.443 -1.820", "O -0.114 -0.491 -0.356", "O 1.131 0.027 1.698", "O 0.316 -2.457 2.250", "O -1.156 0.654 -3.200", "H 2.609 -0.809 -0.217", "H 3.174 0.683 -0.621", "H -0.911 2.650 0.466", "H -0.553 2.021 1.945", "H -0.715 -2.634 1.066", "H 2.165 -0.120 -1.644", "H -1.700 -0.654 -2.419", "H 1.684 0.507 2.330", "H -0.128 -2.449 3.112", "H 0.646 -1.525 2.111", "H -1.547 1.184 0.915", "H -1.858 1.298 -3.385", "H -0.570 1.091 -2.544"], "saddle 6": ["N 0.957 1.547 1.010", "Si 0.465 -0.281 0.778", "F 1.054 -0.519 2.290", "F 0.398 -1.960 0.585", "N 3.507 -0.178 0.672", "O -2.631 -0.578 -0.936", "P -2.497 0.382 0.302", "O -3.637 0.376 1.244", "O -1.170 -0.024 1.038", "O -2.300 1.802 -0.334", "O -1.896 -3.033 -0.539", "O -0.489 1.938 -2.187", "O 0.837 -0.075 -0.843", "H 1.983 1.581 0.966", "H 0.592 2.176 0.288", "H 3.998 0.217 -0.133", "H 4.104 -0.014 1.486", "H -1.625 1.876 -1.095", "H 0.671 1.925 1.918", "H -0.821 1.654 -3.053", "H -1.054 -2.857 -0.074", "H -2.444 -3.518 0.098", "H 3.497 -1.190 0.528", "H -2.418 -1.559 -0.773", "H 0.840 -0.889 -1.367", "H 0.082 1.200 -1.867"], "the products' complex": ["N 0.159 0.838 3.140", "Si 0.944 1.100 1.394", "F 0.560 2.681 1.546", "F 1.670 1.422 -0.118", "N 0.091 -2.517 -1.077", "O -2.402 0.439 1.925", "P -1.800 0.010 0.622", "O -2.201 1.104 -0.467", "O -2.088 -1.376 0.110", "O -0.199 0.117 0.703", "O 2.341 0.469 2.011", "O -1.374 0.494 -2.906", "O 1.201 -0.182 -2.269", "H 0.369 -0.091 3.519", "H 0.479 1.520 3.835", "H 3.088 0.435 1.394", "H -0.781 -2.133 -0.616", "H -0.157 -3.244 -1.756", "H -0.870 0.898 3.067", "H -1.902 0.887 -1.402", "H 0.584 -1.736 -1.559", "H -0.416 0.283 -2.783", "H -1.395 1.252 -3.509", "H 0.708 -2.923 -0.366", "H 1.932 -0.162 -2.904", "H 1.458 0.415 -1.534"], "saddle 7": ["N 0.873 2.391 1.023", "Si 1.512 1.031 1.930", "F 2.794 0.553 1.110", "F 2.088 1.616 3.304", "N 0.361 -0.124 2.324", "O -1.978 0.001 -0.901", "P -0.559 0.430 -1.472", "O -0.298 1.902 -1.133", "O 0.529 -0.342 -0.611", "O -0.523 0.074 -2.922", "O -2.336 0.749 1.610", "O 0.539 -2.924 -0.961", "O -0.254 -2.563 -3.532", "H 0.171 2.912 1.563", "H 0.291 2.121 -0.057", "H 0.146 -0.852 1.643", "H 0.355 -0.491 3.277", "H -2.142 0.293 0.050", "H 1.603 3.070 0.768", "H 0.268 -2.941 -1.917", "H -1.454 0.559 2.001", "H -2.438 1.712 1.675", "H 0.554 -1.350 -0.717", "H 1.429 -3.309 -0.937", "H -1.128 -2.924 -3.743", "H -0.402 -1.595 -3.376"]}, "run_times": ["search by a learned potential (OrbMol-v2) plus a model of solvation (26 atoms): 666 s on 32 vCPUs (Intel Xeon).", "convergence of saddles, with the descents to their ends, by B3LYP-D4 in C-PCM water, in PySCF, 9 runs (26 atoms): 381 to 767 s each on 8 vCPUs (AMD EPYC, Intel Xeon).", "relaxation of the lowest candidates by B3LYP-D4 in C-PCM water, in PySCF, 8 runs (26 atoms): 192 to 603 s each on 8 vCPUs (AMD EPYC, Intel Xeon).", "vibrations by B3LYP-D4 in C-PCM water, in PySCF, 17 runs (13 to 26 atoms): 142 to 1,124 s each on 16 vCPUs (AMD EPYC, Intel Xeon).", "def2-TZVPD single points in PySCF, in four functionals in SMD water, and in ωB97M-V also in C-PCM and a vacuum, 16 runs (26 atoms): 413 to 730 s each on 8 vCPUs (AMD EPYC, Intel Xeon).", "search by a learned potential (OrbMol-v2) plus a model of solvation, 3 runs (4 to 9 atoms): 14 to 204 s each on 4 vCPUs (AMD EPYC).", "relaxation of the lowest candidates by B3LYP-D4 in C-PCM water, in PySCF, 5 runs (4 to 17 atoms): 19 to 280 s each on 4 vCPUs (AMD EPYC, Intel Xeon).", "vibrations by B3LYP-D4 in C-PCM water, in PySCF, 3 runs (4 to 9 atoms): 12 to 103 s each on 4 vCPUs (AMD EPYC).", "search by a learned potential (OrbMol-v2) plus a model of solvation, 2 runs (13 to 17 atoms): 121 to 428 s each on 16 vCPUs (AMD EPYC, Intel Xeon).", "def2-TZVPD single points in PySCF, in four functionals in SMD water, and in ωB97M-V also in C-PCM and a vacuum, 5 runs (4 to 17 atoms): 14 to 255 s each on 4 vCPUs (AMD EPYC)."]}